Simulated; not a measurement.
{"formula": "C10H9BrO5", "space_group": "P-1", "property": "spin–orbit splittings at the band edges", "method": {"name": "r²SCAN with spin–orbit coupling", "program": "dft", "known_error": "In our tests on 11 semiconductors with no atom heavier than tellurium, r²SCAN's split-off energies were typically 5% under the measured ones (in Carrier and Wei, arXiv:cond-mat/0403409), while its gaps are usually too narrow, and its spin splittings have had only one test against measurement (Sakano et al., arXiv:1205.3005)."}, "notes": ["The bands, and so the gap, were made self-consistent with spin–orbit coupling, with no atom moved.", "The crystal has an inversion, which with time reversal keeps every level twofold, so no band's spins are split.", "Coordinates of k are in the reciprocal axes of the conventional cell.", "The remaining notes are on the crystal's structure and ground state.", "In a crystal of molecules, the gap in r²SCAN+rVV10 was typically 35 to 45% narrower than by G₀W₀ in our tests."], "values": {"r²SCAN_gap_without_the_coupling_eV": 2.85, "r²SCAN_gap_with_the_coupling_eV": 2.85, "valence_top_at": "zone-boundary point k = (0.5, −0.5, 0)", "conduction_bottom_at": "zone-boundary point k = (0, 0.5, 0)", "valence_spin_splitting_meV": 0, "valence_spin_splitting_coefficient_α_eV_Å": 0, "conduction_spin_splitting_meV": 0, "conduction_spin_splitting_coefficient_α_eV_Å": 0}, "structure": {"cell": {"a": 7.355, "b": 7.816, "c": 9.461, "alpha": 103.31, "beta": 95.4, "gamma": 112.1}, "sites": [["C", "2i", 0.1598, 0.3762, 0.2578], ["C", "2i", 0.1831, 0.8631, 0.469], ["C", "2i", 0.1993, 0.281, 0.025], ["C", "2i", 0.216, 0.1787, 0.892], ["C", "2i", 0.222, 0.4713, 0.0547], ["C", "2i", 0.2619, 0.2756, 0.7829], ["C", "2i", 0.2675, 0.5713, 0.9498], ["C", "2i", 0.2847, 0.1677, 0.6396], ["C", "2i", 0.2878, 0.4679, 0.8131], ["C", "2i", 0.3186, 0.8775, 0.1117], ["H", "2i", 0.0169, 0.337, 0.2942], ["H", "2i", 0.0698, 0.7185, 0.4526], ["H", "2i", 0.1526, 0.9203, 0.3793], ["H", "2i", 0.1941, 0.0297, 0.8702], ["H", "2i", 0.1767, 0.8449, 0.1487], ["H", "2i", 0.2873, 0.4208, 0.3478], ["H", "2i", 0.3318, 0.8629, 0.4756], ["H", "2i", 0.3775, 0.0232, 0.1019], ["H", "2i", 0.4266, 0.8628, 0.1896], ["O", "2i", 0.1521, 0.2157, 0.1438], ["O", "2i", 0.1679, 0.9778, 0.6065], ["O", "2i", 0.1881, 0.5317, 0.1925], ["O", "2i", 0.289, 0.754, 0.9654], ["O", "2i", 0.3947, 0.2356, 0.5604], ["Br", "2i", 0.3411, 0.6044, 0.6696]], "relaxed_in": "r²SCAN+rVV10", "starting_structure": "a measured one from the Crystallography Open Database"}, "ground_state": {"method": "r²SCAN+rVV10", "program": "dft", "energy_above_hull_meV_per_atom": 315, "magnetic_order": "none"}, "notes_on_the_results": {"notes": ["Without the coupling, neither edge is a threefold level that lies clear of the other bands, so no split-off energy is given.", "The remaining notes are on the crystal's structure and ground state.", "Its volume ends 9% smaller than in the measured structure from which it began. The calculation leaves out thermal and zero-point expansion."]}, "run_times": {"this_property": ["r²SCAN single point, 2 runs (50 atoms): 6 s (3×3×3 k-mesh) and 18 s (100 k-points) on 16 vCPUs (AMD EPYC).", "r²SCAN single point with band energies, 3 runs (50 atoms, 3×3×3 k-mesh): from 12 s (bands at 59 k-points) to 23 s (bands at 45 k-points) on 16 vCPUs, summing to 54 s.", "r²SCAN+SOC single point with band energies (50 atoms, 3×3×3 k-mesh, with a search for the band edges over many further k-points): 26 s on 16 vCPUs (AMD EPYC).", "Together these used 28 vCPU-minutes."]}}